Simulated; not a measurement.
{"step": "NbBr5* → NbBr4* + Br*", "covered_by": "Cl*, 12 in the cell, or 7.8 a nm²", "face": "NbSi₂(10-12)", "about": "Part of a network of reactions for the thermal atomic layer deposition of NbSi2 on itself. The slab was cut from the crystal at rev-vdW-DF2's lattice (a = 4.810, c = 6.607 Å), and is 7.6 Å thick, with its lowest 52% of atoms held and Si outermost. In rev-vdW-DF2 it had the lowest surface energy, by only 1 to 3%, of 24 endings of 6 low-index faces that aren't polar, each in its smallest cell, at chemical potentials midway between those of the film's equilibria with its two neighbouring solids. In rev-vdW-DF2's tests of this slab with Cl, CO and an adatom, a finer k-mesh than the energies' moved an energy of adsorption by up to 0.006 eV (0.5%), a wider cell (where the site was the same) by 0.01 eV (1.0%), and more held layers by 0.03 eV (2.5%), where the percentages are of those energies' mean size.", "method": "Plane-wave PAW DFT in our DFT code. rev-vdW-DF2 made the structures and vibrations, from starts that learned potentials proposed, and r²SCAN+rVV10, optB88-vdW and RPBE are single points on those structures. optB88-vdW is close kin to rev-vdW-DF2, so their agreement shows little. RPBE has no dispersion, so it binds large fragments too weakly, to the slab and to each other. A star marks what is adsorbed. Energies are electronic, with no zero-point energy unless they say so. PET-MAD ran with D3 dispersion. The slab is Nb27Si60, with its lowest 45 atoms held, in a cell of 1.53 nm² by 27.5 Å, with a dipole correction. Its k-mesh is 2×2 shifted for structures and 3×3 shifted for energies, which are extrapolated from a Gaussian smearing of 0.2 eV. Each energy had a search for lower electronic states. rev-vdW-DF2's also tested for a magnet, and the other methods have spin only where it found one. In a bond or a structure the slab's atoms are marked (s) and the layer's (l), and z is from the slab's highest atom under the layer alone. Atoms count as bonded within 1.22 times the sum of their covalent radii plus 0.1 Å, and hollows of different stacking aren't told apart. Wavenumbers are with the slab held still, so by the reduced mass the stretch of a bond to one of its atoms is too low, by up to about half where that atom is much the lighter. The layer is held still too, so the stretch of a heavy atom's bond to one of its light atoms can be several times too low. The layer's copies are spectators, and whatever the equation names is added to them. Every structure has that same count, which stay whole on the slab but are arranged anew, and its energy is taken against the layer alone, as its own search arranged it, which needn't be the lowest way. What is added can squeeze the spectators into the rest of a small cell, which can cost more than on a wide face at this coverage. Only a metal atom that is added, bare or in a complex, may bond to spectators, and not if one of its ligands is their like. Any other bond to one counts as another species, and so as another step. Whether such a layer would form, or last at a process's temperature, isn't tested here. Each reactant and product is at its lowest found, in a cell of its own with the whole layer. But NbBr5* was sought by landing the free molecule, so a lower form may lie behind a barrier. A path may pass through such a form, and the values still count from the given one.", "the_layer_alone_in_rev-vdW-DF2": {"copies_by_their_bonds": {"Cl to 1 Nb and 1 Si": 6, "Cl to 1 Si": 5, "Cl to 1 Nb": 1}, "it_rebuilds_the_face": "It moves atoms of the slab by up to about 1.1 Å."}, "search": "The learned potential PET-MAD began 18 scans and 40 guesses with the bonds half made, tried tops in 64 further arrangements of the spectators, and refined the lowest. A further search put DFT's top on the clean face among the spectators. DFT tried only the lowest few paths, and a lower one may exist. Moves between sites, of the spectators too, are taken to be faster than the step.", "known_errors": ["Against 15 barriers of small molecules on Ru, Rh, Ir and NiAl, derived from measurements (three are those of functionals that match molecular beams, one of them RPBE), the mean absolute error was 0.41 eV (46% of the mean size) in rev-vdW-DF2, 0.50 (55%) in r²SCAN+rVV10, 0.35 (39%) in optB88-vdW and 0.16 (18%) in RPBE. On average rev-vdW-DF2 put the 7 from the gas 0.56 eV (77%) too low, the 5 splittings on the surface 0.29 eV (31%) too low and the 3 recombinations 0.28 eV (22%) too high. In rev-vdW-DF2, 29 differences between them of over 0.2 eV (0.87 on average) were 58% off, and 86% had the right sign. So rev-vdW-DF2 missed our pass mark (0.2 eV and 25%, with differences under 50% off and 85% right in sign). RPBE met it. Trends between faces are barely tested. No measured case had a halogen, a precursor or a large ligand, or was on Mo or a silicide.", "In all 26 whole reactions that were checked against tabulated enthalpies (of metal halides, carbonyls and RuO₄), all four methods put the way from the gaseous precursor to the film too far uphill, by a mean 1.6 to 1.9 eV a molecule (47% to 57% of the mean size). Their spread doesn't show this error, and how it's shared among the steps is unknown.", "That check is of clean faces. Among spectators only two values were checked, water's binding among O on Ru and CO's barrier to burning among O on Rh (with 0.44 of a layer, against the measured 0.5), and the mean absolute error was 0.18 eV (20% of the mean size) in rev-vdW-DF2, 0.33 (37%) in r²SCAN+rVV10, 0.18 (21%) in optB88-vdW and 0.27 (30%) in RPBE. These are too few for a pass.", "A lower arrangement may exist. A fragment that is no step's reactant has seldom had such a start.", "Of 161 random states and tops on covered faces, a search twice as long from another seed found one lower by over 0.1 eV for 29 (18%), by 1.12 eV at most, and only a higher one for 25. It found one for 1 of the 2 that had none.", "In 14 random cases with no spin in the narrower cells, VASP's r²SCAN+rVV10 gave the saddles' heights over their two ends within 0.008 eV of this program's on average (1.0% of their mean size), and 0.04 eV at worst."], "outcome": "The top is a saddle that was converged on DFT's forces, with a negative curvature along its mode. DFT relaxations from its two sides gave the structures before and after it. Those could stop at 0.05 eV/Å, so either may be a shelf and no true minimum.", "top_above_the_reactants_eV": {"covered": {"rev-vdW-DF2": 0.6, "r²SCAN+rVV10": 0.34, "optB88-vdW": 0.59, "RPBE": 1.51, "range": "1.17 eV, 154% of their mean size (0.26 eV without RPBE)"}, "clean": {"rev-vdW-DF2": 0.13, "r²SCAN+rVV10": 0.11, "optB88-vdW": 0.13, "RPBE": 0.12}}, "top_above_the_free_molecule_eV": {"covered": {"r²SCAN+rVV10": -0.2, "optB88-vdW": -0.09, "RPBE": 1.84, "signs": "differ"}, "clean": {"rev-vdW-DF2": -2.76, "r²SCAN+rVV10": -2.86, "optB88-vdW": -2.61, "RPBE": -0.96}}, "rise_of_the_top_from_the_clean_face_eV": {"rev-vdW-DF2": 2.87, "r²SCAN+rVV10": 2.65, "optB88-vdW": 2.52, "RPBE": 2.8, "range": "0.35 eV, 13% of their mean size (0.35 eV without RPBE)", "signs": "agree"}, "rates": {"about": "By transition-state theory, at kT/h over the highest in free energy of the top and the two sides, with no tunnelling, diffusion or count of equivalent paths. Where two fragments meet, a constant is per site, and is to be multiplied by both coverages. The adsorbate's atoms vibrate harmonically on a rigid slab, with imaginary modes and those under 50 cm⁻¹ raised to that, which understates the entropy of what is loosely bound. They leave out the layer's own vibrations and the entropy of its arrangements. The products apart have no energy here, so no rise to them is counted.", "°C": [200, 300, 400], "forward": {"rev-vdW-DF2_zero_point_change_to_the_top_eV": -0.01, "rev-vdW-DF2_prefactor_over_the_top_at_300_°C_per_s": "3.9e+12", "log10_rate_constant_per_s": {"rev-vdW-DF2": [6.3, 7.5, 8.2], "r²SCAN+rVV10": [9.1, 9.7, 10.2], "optB88-vdW": [6.4, 7.5, 8.3], "RPBE": [-3.4, -0.6, 1.4], "range": [12.5, 10.3, 8.8], "range_without_RPBE": [2.8, 2.2, 2.0]}}, "from_the_gas": {"about": "Of an ideal gas that is trapped at every collision, and then either leaves or takes this step, on 15 sites a nm². It assumes a free way to where the path begins, which may be a ready hole in the layer, so the real chance may be orders of magnitude lower.", "collisions_per_site_and_s_at_10_Pa": [3600.0, 3300.0, 3100.0], "log10_chance_per_collision_if_the_way_in_is_free": {"rev-vdW-DF2": [-6.4, -6.0, -5.7], "r²SCAN+rVV10": [-3.1, -3.3, -3.4], "optB88-vdW": [-4.3, -4.3, -4.2], "RPBE": [-24.8, -21.2, -18.7], "range": [21.7, 17.9, 15.3], "range_without_RPBE": [3.3, 2.7, 2.3]}}}, "in_rev-vdW-DF2": {"apart": {"NbBr5*": "it lies clear of the slab"}, "along_the_path": {"before": {"eV_against_the_top_on_the_structures_mesh": -0.37, "parting_Nb1–Br6_Å": 2.63, "bonded": "Br to 1 Si; Br to 1 Nb; Nb to a spectator's Cl"}, "top": {"eV_against_the_top_on_the_structures_mesh": 0.0, "parting_Nb1–Br6_Å": 3.86, "bonded": "Br to 1 Nb and 1 Si; Nb to a spectator's Cl"}, "after": {"eV_against_the_top_on_the_structures_mesh": -0.04, "parting_Nb1–Br6_Å": 4.63, "bonded": "Br to 1 Nb and 1 Si; Nb to a spectator's Cl"}}, "at_the_top": {"bonds_to_the_slab_Å": {"Br6–Nb(s)": [2.74], "Br6–Si(s)": [2.79]}, "own_bonds_Å": {"Nb1–Br2": 2.47, "Nb1–Br3": 2.44, "Nb1–Br4": 2.43, "Nb1–Br5": 2.42}, "bader_charge_e": -0.33, "bader_charges_e": {"Nb1": 1.83, "Br2": -0.45, "Br3": -0.4, "Br4": -0.4, "Br5": -0.38, "Br6": -0.52}, "work_function_eV": {"the_layer_alone": 5.55, "with_it": 5.16}, "moment_of_the_cell_μB": 0.73, "wavenumbers_cm-1": "13i 18 25 35 41 49 59 66 73 75 81 89 97 146 203 276 291 303", "to_the_nearest_spectators_Å": ["Nb1–Cl(l) 2.77", "Br6–Cl(l) 3.49", "Br6–Cl(l) 3.57"], "structure_Å": "Nb1 0.00 0.00 4.15; Br2 0.78 1.57 2.40; Br3 0.15 -2.41 4.51; Br4 1.73 0.61 5.75; Br5 -1.93 0.97 5.23; Br6 1.70 -1.93 1.26; Nb(s) 2.20 -1.49 -1.40; Si(s) -0.18 -2.50 -0.72; Cl(l) -1.84 -0.90 2.28; Cl(l) -1.23 -3.74 0.75; Cl(l) 1.43 -5.45 1.79"}}, "notes": ["NbBr5* is bound differently on the clean face (Nb to 2 Nb and 5 Si; Br to 1 Nb (×2); Br to 1 Si (×2)), so the two faces' values are of unlike states.", "The two faces' tops are bound in unlike ways, so their difference includes a change of path.", "In RPBE the reactant lies above the free molecule at this structure, so barriers and rates from that state mean little there."], "doubts": ["The barrier to getting through the layer from the gas has no estimate here, and may be what limits this step.", "Some of these results are doubtful; see the notes after them."], "notes_on_the_results": {"doubts": ["NbBr5*, with the layer, moves an atom of the slab by about 1.07 Å, so it doesn't simply lie on the face as that was cut.", "In rev-vdW-DF2 1 of 5 starts of NbBr5* didn't stay as they were. The lowest of those moved an atom of the surface by 2.1 Å, 0.73 eV above the given state.", "In rev-vdW-DF2 1 of 5 starts of NbBr5* on the clean face didn't stay as they were. The lowest of those became NbBr3* + 2 Br*, 0.40 eV below the given state, which may be short-lived.", "On PET-MAD 44 of 112 starts of NbBr5* on the clean face broke up, so it may split as it lands. Its state is only the lowest that stayed whole.", "The top, with the layer, moves an atom of the slab by about 1.29 Å, so it doesn't simply lie on the face as that was cut."]}, "run_times": ["a search for a fragment's layers with the learned potential PET-MAD (107 atoms): 3,596 s on 16 vCPUs (AMD EPYC).", "anneals by molecular dynamics, and relaxations with a learned potential, and not DFT (99 atoms): 92 s on one shared H100.", "relaxations with a learned potential, and not DFT (99 atoms): 1 s on one shared H100.", "rev-vdW-DF2 relaxation of a slab in our DFT code, 5 runs (99 atoms): 76 to 121 s each on 16 vCPUs (AMD EPYC, Intel Xeon).", "rev-vdW-DF2 single point on a slab in our DFT code, with a search for lower electronic states, 3 runs (99 atoms): 33 to 578 s each on 16 vCPUs (AMD EPYC, Intel Xeon).", "a search for a fragment's poses with the learned potential PET-MAD (93 atoms): 1,424 s on 16 vCPUs (Intel Xeon).", "a search for a step's saddles with the learned potential PET-MAD, 3 runs (93 to 105 atoms): 1,121 to 2,126 s each on 16 vCPUs (AMD EPYC, Intel Xeon).", "a search for a fragment's poses among spectators with the learned potential PET-MAD (105 atoms): 1,821 s on 16 vCPUs (AMD EPYC).", "rev-vdW-DF2 search for a saddle and its ends in our DFT code, with the learned potential PET-MAD choosing the steps, 3 runs (105 atoms): 681 to 1,130 s each on 16 vCPUs (AMD EPYC, Intel Xeon).", "r²SCAN+rVV10 single point on a slab in our DFT code, with a search for lower electronic states (99 atoms): 432 s on 16 vCPUs (Intel Xeon).", "optB88-vdW single point on a slab in our DFT code, with a search for lower electronic states (99 atoms): 150 s on 16 vCPUs (Intel Xeon).", "RPBE single point on a slab in our DFT code, with a search for lower electronic states (99 atoms): 134 s on 16 vCPUs (Intel Xeon).", "rev-vdW-DF2 single point on a slab in our DFT code, with a search for lower electronic states (105 atoms): 332 s on 32 vCPUs (Intel Xeon).", "r²SCAN+rVV10 single point on a slab in our DFT code, with a search for lower electronic states (105 atoms): 295 s on 32 vCPUs (AMD EPYC).", "optB88-vdW single point on a slab in our DFT code, with a search for lower electronic states (105 atoms): 127 s on 32 vCPUs (AMD EPYC).", "RPBE single point on a slab in our DFT code, with a search for lower electronic states (105 atoms): 227 s on 32 vCPUs (Intel Xeon).", "rev-vdW-DF2 force constants of an adsorbate by finite differences in our DFT code (105 atoms): 1,510 s on 16 vCPUs (Intel Xeon)."]}